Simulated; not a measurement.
{"formula": "Rb2TlMoCl6", "space_group": "P2_1/m", "property": "orbital make-up of the electronic states", "method": {"name": "r²SCAN+U+rVV10 (U = 2.7 eV on Mo), with Löwdin's projections of the states", "program": "our DFT code", "known_error": "In our tests on eleven compounds of Cr to Ni, VASP's U, which acts on other orbitals than our DFT code's, gave the d states 1 to 9 points more of the valence edge, in one made the lowest empty state another band's, and moved the d states' centre up by up to 0.4 eV and the anion's p down by up to 0.6 in the five where those were compared, while another choice of orbitals often changes a share by 10 to 60% of itself."}, "notes": ["Our DFT code projects the states on free atoms' orbitals, made orthogonal by Löwdin's method, and our own script averages over energy, so counts and shares are approximate.", "A shell's centre is the mean energy of the middle 80% of its filled states, over all its element's atoms, and its marks are the means around their 10% and 90% points. Its count includes its share of the bonds, so a formally empty shell has one too.", "Energies are from the valence-band top, and states are counted down to −17 eV. A shell may have gaps between its marks, so its centre is a mean and needn't be a level. Weight in a distant band can pull a mark far out, and the centre too.", "The U lowers the filled states of the shell that it acts on and raises the empty ones, so these figures depend on its size.", "The shares of the highest filled and the lowest empty state are means over any states that are degenerate with them. Those within 0.3 eV can differ, since a flatter band nearby can outweigh that state.", "The rest of the states lies in shells that aren't named, such as most elements' outer s, or in no orbital, as between the atoms. Most metals' empty p shells aren't projected on, so their neighbours' counts and shares take in part of that weight.", "These states are calculated without spin–orbit coupling, which would split Rb 4p and Tl 6p.", "The remaining notes are on the crystal's structure and ground state.", "r²SCAN+U+rVV10 can choose the wrong magnetic order, or give one to a crystal that really has none."], "caution": "The crystal's structure or ground state is in some doubt; see the notes after the results.", "structure": {"cell": {"a": 8.014, "b": 7.188, "c": 10.774, "beta": 101.26}, "sites": [["Rb", "2e", 0.1792, 0.25, 0.0551], ["Rb", "2e", 0.2358, 0.25, 0.5144], ["Tl", "2e", 0.6749, 0.25, 0.219], ["Mo", "2e", 0.7938, 0.25, 0.7208], ["Cl", "2e", 0.765, 0.25, 0.9448], ["Cl", "2e", 0.824, 0.25, 0.4963], ["Cl", "4f", 0.0219, 0.0126, 0.7674], ["Cl", "4f", 0.4244, 0.5055, 0.3215]], "relaxed_in": "r²SCAN+U+rVV10 (U = 2.7 eV on Mo)", "starting_structure": "a calculated one from the Alexandria database"}, "values": {"filled_shells": {"Rb 4p": {"electrons_per_atom": 6.0, "centre_eV": -9.41, "lower_mark_eV": -9.6, "upper_mark_eV": -9.2}, "Tl 6s": {"electrons_per_atom": 1.9, "centre_eV": -3.31, "lower_mark_eV": -5.1, "upper_mark_eV": -0.7}, "Tl 6p": {"electrons_per_atom": 0.8, "centre_eV": null, "lower_mark_eV": null, "upper_mark_eV": -1.3}, "Mo 4d": {"electrons_per_atom": 4.5, "centre_eV": -2.4, "lower_mark_eV": null, "upper_mark_eV": -0.1}, "Cl 3p": {"electrons_per_atom": 5.5, "centre_eV": -2.04, "lower_mark_eV": -3.7, "upper_mark_eV": -0.9}}, "shares_within_0.3_eV_of_the_valence_band_top_percent": {"Cl 3p": 49, "Mo 4d": 45, "Tl 6s": 2, "Tl 6p": 1, "the rest": 3}, "shares_within_0.3_eV_of_the_conduction_band_bottom_percent": {"Mo 4d": 48, "Tl 6p": 24, "Cl 3p": 15, "the rest": 12}, "shares_of_the_highest_filled_state_percent": {"Cl 3p": 52, "Mo 4d": 40, "Tl 6s": 5, "the rest": 2}, "shares_of_the_lowest_empty_state_percent": {"Mo 4d": 53, "Tl 6p": 20, "Cl 3p": 14, "the rest": 14}}, "ground_state": {"method": "r²SCAN+U+rVV10", "program": "our DFT code", "energy_above_hull_meV_per_atom": 15, "magnetic_order": "antiferromagnetic"}, "notes_on_the_results": {"notes": ["Part of Tl 6p lies far down, among the s bands, which pull its lower mark down to −14.4 eV, and can pull its centre too, which comes out at −5.48 eV, so neither is given as a value.", "Part of Mo 4d lies far down, among the s bands, which pull its lower mark down to −5.9 eV, so that isn't given as a value.", "The highest energy at which Rb 4p holds most of the states is −9.12 eV, and the next band begins 3.80 eV above that.", "The remaining notes are on the crystal's structure and ground state.", "The crystal's relaxation began in space group Pmmn with 20 atoms in the primitive cell, and didn't keep that symmetry.", "The gap in r²SCAN+U+rVV10 may be too narrow, but a U on Mo or W can also open a gap in a crystal that is really a metal."]}, "run_times": {"this_property": ["Our DFT code, r²SCAN+U+rVV10 single point with density of states (40 atoms, 36 k-points, 160-point k-mesh for the density of states, spin-polarised): 25 min on 16 vCPUs (Intel Xeon)."]}}